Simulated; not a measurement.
{"formula": "Sc6Pt5Ge", "space_group": "P2/m", "property": "optical response and colour of a metal", "method": {"name": "r²SCAN", "program": "dft", "known_error": "In our tests on 21 metals, its reflectance near 633 nm missed the measured one by 4 percentage points in the median, but by 19 to 28 in copper, TiN and AuAl₂, and in an earlier test by 38 in VN."}, "notes": ["The spectrum is that of independent particles, without local fields or spin–orbit coupling. The free electrons' damping isn't calculated, but taken as 0.1 eV. The transitions between bands are smeared by 0.1 eV, and their lifetimes, which would smooth peaks and dips, are left out.", "A reflectance is a flat surface's at normal incidence, and the colour is that of its mirror reflection in daylight. They and ε are means over polarisations. The film is free-standing and has that mean ε, and the sunlight is AM1.5G. The sphere is far smaller than the wavelength, and a value for a range is a mean over photon energy. The dip is the lowest clear local minimum from 390 to 750 nm, and its place is only rough.", "The lowest plasmon is taken as the first energy at which ε₁ rises through zero with an ε₂ under 2, or under 5 if that zero is sharp. The strongest peak of energy loss can lie far higher. Over 8 eV ε₁ often grazes zero, so the plasmon can be many eV wide, and another zero could have counted. Its energy hasn't been tested against measurement."], "structure": {"cell": {"a": 4.743, "b": 6.448, "c": 7.374, "beta": 107.89}, "sites": [["Sc", "2i", 0, 0.2466, 0], ["Sc", "4o", 0.3115, 0.2486, 0.6609], ["Pt", "1d", 0.5, 0, 0], ["Pt", "2m", 0.1965, 0, 0.3339], ["Pt", "2n", 0.21, 0.5, 0.3198], ["Ge", "1e", 0.5, 0.5, 0]], "relaxed_in": "r²SCAN", "starting_structure": "a calculated one from the Alexandria database"}, "values": {"unscreened_plasma_energy_of_free_electrons_eV": 4.43, "least_unscreened_plasma_energy_over_polarisations_eV": 3.71, "polarisation_of_plasmon_and_onset": "in the direction in which the crystal conducts best", "lowest_plasmon_eV": 13.02, "interband_onset_eV": null, "reflectance_percent": {"450 nm": 28, "550 nm": 42, "633 nm": 56, "650 nm": 58}, "permittivity_at_633_nm": {"ε1": -5.2, "ε2": 8.7}, "dip_in_reflectance": {"wavelength_nm": 440, "reflectance_percent": 28}, "interband_ε2": {"0.5 eV": 103, "0.75 eV": 49, "1 eV": 29, "1.25 eV": 17, "1.5 eV": 12, "2 eV": 8.2, "3 eV": 6.6, "5 eV": 16}, "plasmonic_quality_−ε1/ε2_at_633_nm": 0.6, "colour_CIELAB": {"L*": 72, "a*": 7, "b*": 19, "C*": 20}, "sunlight_absorbed_by_an_opaque_piece_percent": 39, "daylight_through_a_10_nm_film_percent": 49, "width_of_hyperbolic_range_eV": 0.0, "absorption_of_a_small_sphere_in_water_um2_per_um3": {"400 to 700 nm": 25, "700 to 1350 nm": 5.9}, "mean_interband_ε2_from_800_to_2500_nm": 36}, "ground_state": {"method": "r²SCAN", "program": "dft", "energy_above_hull_meV_per_atom": 56, "magnetic_order": "none"}, "notes_on_the_results": {"notes": ["The free electrons' plasma energy is 4.43 eV (5.4 along b, 4.0 at 15° from c and 3.7 at 33° from a). The plasmon is given for light polarised in the direction in which the crystal conducts best. That polarisation's ε₁ first rises through zero at 2.46 eV, but with an ε₂ of 6.3 that is too damped to count as a plasmon. The lowest zero that is sharp, or has little loss, is the plasmon at 13.02 eV.", "Up to 8 eV, the mean ε₂ of the transitions between bands has a local peak of 16 at 4.8 eV. For light polarised in the direction in which the crystal conducts best, the ε₂ of the transitions between bands is already over 1 at 0.3 eV, the lowest energy that is looked at, so no onset is given. A clear window, in which it stays under 1 just above the plasmon, is looked for only where the plasmon lies under 5 eV.", "At 633 nm, depending on the polarisation, the reflectance runs from 54 to 58%, a contrast of 4 points.", "Between 0.5 and 5 eV, a small sphere of it in water absorbs with its most prominent peak at 2.26 eV, where its cross-section for each volume is 32 μm² per μm³ and ε is −1.3 + 6.5i for the polarisation that absorbs most. The sphere's plasmon needs ε₁ near −3.5 and a small ε₂.", "From 4.86 eV to 4.93 eV, ε₁ is negative for one polarisation and positive for another, and that is the widest of several such stretches. But to count as hyperbolic it has to be larger in size than ε₂ in both, and no such range is 0.05 eV wide. Within that stretch it comes nearest at 4.90 eV, where ε is −0.55 + 15i along b and 0.46 + 17i at 52° from c."]}, "run_times": {"this_property": ["r²SCAN single point with independent-particle optics (12 atoms, 270 k-points, 135-point k-mesh for the optics, 206 bands, k·p interpolation between the k-points): 52 s on 16 vCPUs (AMD EPYC)."]}}